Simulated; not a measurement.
{"formula": "Zn3BeS4", "space_group": "I-42m", "property": "point defect", "of": {"defect": "Ni on Zn's site", "site": ["Zn", "2a", 0, 0, 0]}, "method": {"name": "HSE06 supercell at one k-point, with the atoms held where r²SCAN left them after a search in PBEsol, and corrected for its size", "program": "VASP 6.6.1, with our DFT code for the band gap and the permittivities, and pydefect 0.10.1 for the correction", "known_error": "Twelve levels of V to Ni in five semiconductors, none an oxide or halide, lay 0.2 eV too near the valence band on average and up to 0.75."}, "notes": ["Where Ni has a partly filled d or f shell, its levels are less sure, since its structures and spins are r²SCAN's, and a hybrid too can misplace such a shell.", "An electron that might trap itself beside it wasn't sought. Only the nearest neighbours are listed, so longer bonds may be left out.", "The remaining notes are on the crystal's structure and ground state.", "The gap in r²SCAN is typically 20 to 30% too narrow, by our tests."], "caution": "Some of these results are doubtful; see the notes after them.", "values": {"host_band_gap_eV": 4.0, "stable_charges": [0, -1], "transition_levels": [{"charges": "0/-1", "above_valence_band_eV": 2.28, "below_conduction_band_eV": 1.72}]}, "structure": {"cell": {"a": 5.262, "c": 10.485}, "sites": [["Zn", "2a", 0, 0, 0], ["Zn", "4d", 0, 0.5, 0.25], ["Be", "2b", 0, 0, 0.5], ["S", "8i", 0.2329, 0.2329, 0.382]], "relaxed_in": "r²SCAN", "starting_structure": "a calculated one from the Alexandria database"}, "ground_state": {"method": "r²SCAN", "program": "our DFT code", "energy_above_hull_meV_per_atom": 12, "magnetic_order": "none"}, "notes_on_the_results": {"notes": ["Charges from +2 to −2 were calculated, in a supercell of 48 atoms whose images lie 9.8 Å apart. There, at one mean-value k-point, away from Γ, VASP relaxed 21 defect structures with PBEsol, and then, with r²SCAN, the best at each charge that the defect held. A relaxation stops, often at its first step in the second functional, once it is predicted to gain under 4 meV more in the first or 8 meV in the second, and that gain is counted. One that runs out of steps may have up to 50 meV left. The size correction (after Kumagai and Oba) uses a static permittivity of 8.2 to 8.3 by axis. Of two sites it is on the one that is lowest at a charge of 0, by 0.05 eV in PBEsol. Its other charges were started only there, and on another site its levels may differ.", "VASP then ran HSE06 on four of the defect's structures and on the perfect cell, with the atoms held. Those are the states that were stable in r²SCAN or might become so, and the hybrid hasn't tested any other charge. The valence-band top is the perfect cell's highest level, moved by r²SCAN's step from its k-point to the true top, and the gap of 4.0 eV is HSE06's by our DFT code.", "As the Fermi level rises through the gap, the defect's charge goes from 0 to −1. (0/−1) lies 2.28 eV above the valence-band top and 1.72 eV below the conduction-band bottom. No positive state was found to be stable in the gap (though the crossing (+1/0) lies only 0.09 eV inside the valence band).", "Counting from the valence-band top, the study from r²SCAN's energies, in the same gap, has (+1/0) at 0.45 eV; (0/−1) at 2.32 eV.", "At a charge of 0, with two unpaired electrons and 87% of the atoms' spin on one Ni, it has 4 S at 2.28 to 2.34 Å, where Zn had 4 S at 2.34 Å. At a charge of −1, with one unpaired electron and 95% of the atoms' spin on one Ni, it has 4 S at 2.30 Å, where Zn had 4 S at 2.34 Å.", "HSE06 often makes so wide a gap too narrow, by a few tenths of an eV or, in the widest, by over 2 eV, so levels may lie further from one edge or both than is given, and one just inside the true gap may be missed."]}, "run_times": {"this_property": ["Our DFT code, r²SCAN single point (8 atoms, 75 k-points): 5 s on 4 vCPUs (AMD EPYC).", "Our DFT code, HSE06 single point with band energies (8 atoms, 32 k-points, bands at 1 k-point): 16 s on 16 vCPUs (AMD EPYC).", "Our DFT code, r²SCAN single point with band energies (8 atoms, 147 k-points, bands at 4 k-points): 6 s on 4 vCPUs (AMD EPYC).", "Our DFT code, r²SCAN DFPT Γ-point phonons, permittivity and Born charges with their ground state (8 atoms, 75 k-points, further k-points of its own for the field's response): 39 s on 4 vCPUs (AMD EPYC).", "pydefect, finite-size charge corrections, 24 runs: 1 to 3 s each on 4 vCPUs (AMD EPYC), summing to 61 s.", "Its runs, timed or not, include those on the perfect crystal, and the semilocal search for the defect's structures."]}}